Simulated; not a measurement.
{"formula": "Fe6Ge2B", "space_group": "P-62m", "property": "magnetocrystalline anisotropy and orbital moments", "method": {"name": "r²SCAN with spin–orbit coupling, in the projected form, by second variation, summed by tetrahedra, without the spins' canting", "program": "dft", "known_error": "On 20 ferromagnetic metals in our tests, given their measured structures and orders, it had the measured easy direction for 16 and the anisotropy constant within a factor of two for 10, but another order can reverse its sign. r²SCAN has no unique form for spins that can tilt. On 60 random magnets with small cells, in the DFT code but with smearing, older PAW data and coarser k-meshes, the spin–orbit part in its multicollinear form, which we trust less, differed from the projected form's by a median of 21%, and had the other sign for 6."}, "notes": ["The anisotropy field is 2K/M, the magnetic hardness is √(K/μ₀M²), and the bound on the energy product is for a coercivity as large as that field.", "The anisotropy is for 0 K, and includes the dipolar energy. We haven't tested the orbital moments against measurements.", "An element's sites are numbered as they come in the structure.", "The remaining notes are on the crystal's structure and ground state.", "r²SCAN puts the magnetic metals Cr, Fe and Co too low in energy beside many of their compounds, so one that has been made can seem unstable, most of all where that element is among its competing phases.", "r²SCAN can give a metal moments that are too large, or that the real one lacks, and can choose the wrong order."], "values": {"anisotropy_constant_MJ_per_m3": 0.19, "anisotropy_energy_meV_per_magnetic_atom": 0.02, "easy_axis": "c", "direction_is_clear_of_the_k_point_error": true, "anisotropy_field_T": 0.3, "magnetic_hardness_parameter": 0.31, "bound_on_the_energy_product_kJ_per_m3": 302, "spin_magnetisation_T": 1.56, "orbital_moments_μB": {"spins along c": {"Fe1": 0.052, "Fe2": 0.056}, "spins along a": {"Fe1": 0.055, "Fe2": 0.053}}}, "structure": {"cell": {"a": 6.287, "c": 2.991}, "sites": [["Fe", "3f", 0.2376, 0, 0], ["Fe", "3g", 0.6295, 0, 0.5], ["Ge", "2c", "1/3", "2/3", 0], ["B", "1b", 0, 0, 0.5]], "relaxed_in": "r²SCAN", "starting_structure": "a calculated one from the Open Quantum Materials Database"}, "ground_state": {"method": "r²SCAN", "program": "dft", "energy_above_hull_meV_per_atom": 22, "magnetic_order": "ferromagnetic"}, "notes_on_the_results": {"notes": ["Spin–orbit coupling is added to the collinear state by second variation. In r²SCAN the spin moments within atomic spheres are Fe1 2.26, Fe2 2.51, Ge −0.09, B −0.20 μB.", "The easy axis is c. Spins at right angles to it, along a, cost 0.0199 meV per magnetic atom more, so K = 0.187 MJ/m³, to within about 0.060 from the k-points and how they are summed.", "In meV per magnetic atom, the energy along a less that along c is made of +0.0115 from spin–orbit coupling in second variation with smearing, +0.0026 from removing the smearing and +0.0058 from the dipolar fields between the atoms (without a sample's shape). Half the change in each element's spin–orbit energy is Fe +0.0254, Ge −0.0146, B +0.0000. That splits what two elements cause together equally between them, and would add up to the first part if second order were exact.", "Orbital moments are means over a site's atoms, projected on orthogonalised (Löwdin) atomic orbitals, in second variation, and positive where parallel to the atom's spin.", "The dipolar part is summed over the spin density of the run without spin–orbit coupling. It leaves out each atom's field on itself, taking an atom to be all the points that lie nearest to it. With touching spheres as the atoms, it would be +0.0051 meV per magnetic atom, in place of +0.0058.", "In its projected form, r²SCAN sees the spin density only along the direction that is being tested, so a tilt of the spins away from that direction has no exchange field. Symmetry lets the spins cant when they lie along some of these directions. The projected form leaves out the energy of that canting, which can exceed the whole anisotropy, and reverse its sign.", "The finest k-mesh has 3,744 points. The directions' energies are summed on it by tetrahedra, which have no smearing but converge more slowly with the k-mesh. The density, the spin and orbital moments and the elements' shares have a Gaussian smearing of 0.1 eV. The PAW data and the cutoff, of 561 eV, are the defaults of the DFT code."]}, "run_times": {"this_property": ["r²SCAN single point (9 atoms, 468 k-points, spin-polarised): 22 s on 4 vCPUs (Intel Xeon).", "NumPy and SciPy, dipolar sum over the spin density: 4 s on 4 vCPUs (Intel Xeon).", "r²SCAN single point with force-theorem magnetic anisotropy, continued from the converged state (9 atoms, 468 k-points, 3,744-point k-mesh for the non-self-consistent bands, spin-polarised): 3.8 min on 4 vCPUs (Intel Xeon).", "Together these used 17 vCPU-minutes."]}}